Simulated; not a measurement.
{"formula": "Zr2CrPt9", "space_group": "P4/mmm", "property": "magnetic moments under pressure", "method": {"name": "r²SCAN, from cells of slightly less and more volume with the shape and atoms relaxed, at 0 K", "program": "dft", "known_error": "In our tests of r²SCAN on three strongly magnetic metals, the net moment's fall with pressure was within 12% of the measured one in two of them, but three times too small in YFe₂, and in 29 crystals whose d ln m/d ln V was 1 or more, another meta-GGA found no magnetic order in half, and typically differed by a factor of two in the rest."}, "notes": ["The values leave out spin–orbit coupling.", "The remaining notes are on the crystal's structure and ground state.", "r²SCAN puts the magnetic metals Cr, Fe and Co too low in energy beside many of their compounds, so one that has been made can seem unstable, most of all where that element is among its competing phases.", "r²SCAN can give a metal moments that are too large, or that the real one lacks, and can choose the wrong order."], "caution": "The crystal's structure or ground state is in some doubt; see the notes after the results.", "structure": {"cell": {"a": 3.987, "c": 11.954}, "sites": [["Zr", "2g", 0, 0, 0.3277], ["Cr", "1a", 0, 0, 0], ["Pt", "1c", 0.5, 0.5, 0], ["Pt", "2e", 0, 0.5, 0.5], ["Pt", "2h", 0.5, 0.5, 0.332], ["Pt", "4i", 0, 0.5, 0.1636]], "relaxed_in": "r²SCAN", "starting_structure": "a calculated one from the Alexandria database"}, "values": {"log_moment_slope_with_log_volume": 0.51, "hydrostatic_bulk_modulus_GPa": 234}, "ground_state": {"method": "r²SCAN", "program": "dft", "energy_above_hull_meV_per_atom": 8, "magnetic_order": "ferromagnetic", "kind_of_order_is_decided_in_this_method": false}, "notes_on_the_results": {"notes": ["With 2% less and more volume (steps of 0.02 in ln V), and the shape and atoms relaxed, in the same magnetic order, the pressure changes by +4.93 and −4.45 GPa, which is a bulk modulus of 234 GPa. Each 1% of volume changes a by 0.34% and c by 0.32%.", "The integral of the spin density's size, which is 0.35 μB per atom, changes by −1.00% when squeezed and by +1.02% when stretched, so d ln m/d ln V is 0.51. The net moment changes by −0.019 and +0.017 μB per formula unit.", "The remaining notes are on the crystal's structure and ground state.", "The magnetic order is undecided, since the lowest states are too close to rank with confidence."]}, "run_times": {"this_property": ["r²SCAN relaxation in a fixed cell, 5 runs (12 atoms, 486 k-points, spin-polarised): from 16 s (1 step) to 37 s (3 steps) on 16 vCPUs, summing to 2.1 min."]}}